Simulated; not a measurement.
{"title": "Infrared bands before and after a step. Co-reactant's ligand exchange, on hydroxylated α-Al₂O₃(0001), with 15.3 bridging OH per nm²: first HfCl₄ binds at O–H and loses Cl as HCl; and in this step H₂O replaces the grafted group's Cl with OH, releasing HCl", "sort": "co-reactant's ligand exchange", "process": "Steps of this sort occur in a co-reactant's half-cycle of atomic layer deposition. These molecules and this surface are one of many combinations that were calculated for comparison, and need not be a working process.", "equation": "O–HfCl₃* + H₂O → O–HfCl₂(OH)* + HCl", "notation": "A star marks what is bound to the surface. The atoms before a grafted atom count the surface's hydrogens that its ligands have taken, and it may be bonded to more.", "surface": "hydroxylated α-Al₂O₃(0001), with 15.3 bridging OH per nm², carrying the product of O–H* + HfCl₄ → O–HfCl₃* + HCl. Its Hf atom is bonded to one O and two OH of the face's own", "molecules": ["HfCl₄, hafnium tetrachloride", "H₂O, water", "HCl, hydrogen chloride"], "series": [{"series": "on several surfaces: first HfCl₄ binds at X–H and loses Cl as HCl; and in this step H₂O replaces the grafted group's Cl with OH, releasing HCl", "what_changes": "the surface", "here": "hydroxylated α-Al₂O₃(0001), with 15.3 bridging OH per nm²"}, {"series": "on hydroxylated α-Al₂O₃(0001), with 15.3 bridging OH per nm²: first MCl₄ binds at O–H and loses Cl as HCl; and in this step H₂O replaces the grafted group's Cl with OH, releasing HCl", "what_changes": "the central atom M", "here": "Hf"}, {"series": "on hydroxylated α-Al₂O₃(0001), with 15.3 bridging OH per nm²: first HfL₄ binds at O–H and loses L as HL; and in this step H₂O replaces the grafted group's L with OH, releasing HL", "what_changes": "the ligand L", "here": "Cl"}], "method": {"structures": "The slab was cut from the bulk crystal, with 4 Al–O₃–Al layers, of which the lowest is held. Each outer Al was replaced by three H. Its back is bare and relaxed. The cell has r²SCAN+rVV10's own lattice constants. A learned potential (or in a few steps a rule) proposed the step's product, and r²SCAN+rVV10 in our DFT code relaxed it and the surface before the step. Lower forms may exist. The periodic cell is 12.58 by 12.58 Å at 120°, with about 10 Å of vacuum along z. For this record each method relaxed all but the 35 held atoms again, in that same cell, by our quasi-Newton optimiser on VASP's forces, to 0.015 eV/Å unless a doubt says otherwise.", "dft": "Plane-wave PAW DFT in VASP 6.6.1, with a cutoff of 520 eV, the Γ point alone, Gaussian smearing of 0.01 eV, a dipole correction, and no spin unless a note says so. A value is r²SCAN+rVV10's unless it names another method.", "vibrations": "Each method's force constants are from central differences of its forces, at ±0.03 Å, or ±0.015 Å for an H on C, N, O, F or another H. Only the atoms whose positions are listed move: the added and the reacting groups, some other groups whose bond to H the step stretches, shortens or turns, and some of the atoms that hold them. The others are held in place, and atoms that a translation of the slab relates share their constants.", "bands": "A band gathers nearby modes with one assignment, and gives their summed intensity and their mean wavenumber, weighted by the intensities of r²SCAN+rVV10's modes. Another method's modes, and those with every moving H replaced by D, are matched by overlap, and left out where that is poor. Modes under 300 cm⁻¹ aren't given, nor the slab's own, nor most that are dark because like groups move out of phase. A band's coupling is the kinetic energy that the held neighbours would have as free masses, as a share of its own. It's stated from 4%, where the band is less sure, and the band is left out from 8%, or from 30% for a ligand's own motion. Some that are given still lie among the slab's own phonons, and would mix with them.", "assignments": "Our code makes the assignments, by each bond's share of the potential energy and the bends' kinetic energies. Shares are rough for bends, and for bonds in a ring or a bridge, so a name with a share under half is unsure too. “On” lists a group's bonded neighbours, and a dash says nothing of a bond's order. Symmetric and antisymmetric compare a bridge's bonds to like atoms, and otherwise the like bonds of the atom that is named first. A skeletal bend changes the directions of the named atom's bonds to heavy atoms. Its share is scaled down above 1100 cm⁻¹, where such motion is mostly recoil. A group is called hydrogen-bonded if its H points towards a C, N, O or F within 2.2 Å, and weakly so within 2.6 Å. Those limits are 2.3 and 2.9 Å for a heavier chalcogen or halogen, and 1.8 and 2.05 Å for a hydride. A force constant is the Cartesian one between the bond's two atoms, along the bond, and not a valence one.", "intensities": "An intensity is the usual double-harmonic one, per mole of cells, for only the named directions of the field. The normal one is from the slope of the whole cell's dipole, so it includes the slab's screening, and is that for a field in the vacuum. That slope is found from the forces in fields of ±0.1 V/Å in PBEsol, and otherwise from the displacements. The in-plane one sums both directions, from PBEsol's Born charges by perturbation theory, with no dipole correction. These are rough on so few k-points, and what their sum misses zero by is taken off the slab's own heavy atoms. ", "anharmonicity": "“With anharmonicity” is an estimate for stretches of H, which takes each bond as a Morse oscillator whose exponent is from DFT's forces at ±0.06 Å, with one exponent for all of a carbon's H. It's rough for hydrogen-bonded groups."}, "known_errors": ["Against 27 measured bands of groups on oxides and nitrides, mostly as powders or films, r²SCAN+rVV10's wavenumbers (with anharmonicity for stretches of H, and otherwise harmonic) are a median 1.5% off, or 27 cm⁻¹, with 11 too high. 25 are within 6%, and the worst is 9% off. Of 24 differences of 20 cm⁻¹ or more between like bands, 19 have the right sign, and their median error is 60%. 2 more measured bands couldn't be matched with a calculated one. 1 hadn't finished, and couldn't turn the verdict. That missed our marks, which were a median of 2.5%, nine in ten within 6%, four signs in five, and differences to 50%.", "Intensities weren't checked on surfaces. In 21 measured bands of 8 small gases, r²SCAN+rVV10's are a median 18% off, and lie between 0.7 and 1.6 times the measured ones, which are themselves unsure by 10 to 20%.", "The former's intensities of over 10 km/mol changed by a median of under 1% (at most 87%).", "The former's intensities of over 10 km/mol changed by a median 3% (at most 25%).", "Wavenumbers are unscaled, and are for this one structure at rest, with its periodic images moving in phase. Overtones, Fermi resonances, line widths, temperature, other conformers and sites, and coupling to groups that are held are all left out."], "before_the_step": {"moving_atoms": "Al₄HfH₃O₄Cl₃", "modes_given": "11 of 45", "bands": [{"assignment": "O–H stretch of weakly hydrogen-bonded OH on two Al", "at": "O113", "modes": 1, "harmonic_per_cm": {"r²SCAN+rVV10": 3738, "rev-vdW-DF2": 3587, "PBEsol": 3566}, "with_anharmonicity_per_cm": 3538, "harmonic_with_D_per_cm": 2721, "bond_Å": {"r²SCAN+rVV10": 0.963, "rev-vdW-DF2": 0.975, "PBEsol": 0.978}, "force_constant_eV_per_Å2": 47.8, "hydrogen_bond": "2.35 Å from H to Cl"}, {"assignment": "O–H stretch of hydrogen-bonded OH on two Al and Hf", "at": "O114 O128", "modes": 2, "harmonic_per_cm": {"r²SCAN+rVV10": 3385, "rev-vdW-DF2": 3209, "PBEsol": 3170}, "range_per_cm": [3372, 3402], "with_anharmonicity_per_cm": 3158, "harmonic_with_D_per_cm": 2465, "bond_Å": {"r²SCAN+rVV10": 0.986, "rev-vdW-DF2": 1.0, "PBEsol": 1.004}, "force_constant_eV_per_Å2": 38.9, "hydrogen_bond": "2.03 Å from H to O"}, {"assignment": "bend of OH on two Al and Hf", "at": "O114 O128", "modes": 2, "harmonic_per_cm": {"r²SCAN+rVV10": 1098, "rev-vdW-DF2": 1090, "PBEsol": 1081}, "range_per_cm": [1092, 1104], "harmonic_with_D_per_cm": 817}, {"assignment": "bend of OH on two Al", "at": "O113", "modes": 1, "harmonic_per_cm": {"r²SCAN+rVV10": 938, "rev-vdW-DF2": 926, "PBEsol": 919}}, {"assignment": "bend of OH on two Al and Hf", "at": "O114 O128", "coupling_percent": 6, "modes": 2, "harmonic_per_cm": {"r²SCAN+rVV10": 859, "rev-vdW-DF2": 826, "PBEsol": 806}, "range_per_cm": [844, 868], "harmonic_with_D_per_cm": 672}, {"assignment": "Hf–O stretch of O on two Al and Hf", "at": "O121", "share_percent": 51, "mixed_with": "Al–O stretch of O on two Al and Hf (39%)", "modes": 1, "harmonic_per_cm": {"r²SCAN+rVV10": 761, "rev-vdW-DF2": 736, "PBEsol": 738}, "harmonic_with_D_per_cm": 756, "bond_Å": {"r²SCAN+rVV10": 1.979, "rev-vdW-DF2": 1.99, "PBEsol": 1.979}, "force_constant_eV_per_Å2": 14.5}, {"assignment": "Al–O stretch of OH on two Al", "at": "O113", "coupling_percent": 8, "modes": 1, "harmonic_per_cm": {"r²SCAN+rVV10": 701, "rev-vdW-DF2": 681, "PBEsol": 674}, "harmonic_with_D_per_cm": 665, "bond_Å": {"r²SCAN+rVV10": 1.801, "rev-vdW-DF2": 1.813, "PBEsol": 1.812}, "force_constant_eV_per_Å2": 11.8}, {"assignment": "Al–O stretch of OH on two Al and Hf", "at": "O114", "coupling_percent": 7, "modes": 1, "harmonic_per_cm": {"r²SCAN+rVV10": 631, "rev-vdW-DF2": 615, "PBEsol": 612}, "harmonic_with_D_per_cm": 597, "bond_Å": {"r²SCAN+rVV10": 1.861, "rev-vdW-DF2": 1.87, "PBEsol": 1.868}, "force_constant_eV_per_Å2": 7.0}], "strongest_left_out_for_their_coupling": ["skeletal bend at Al on six O", "symmetric Al–O stretch of O on two Al and Hf", "symmetric Al–O stretch of OH on two Al and Hf", "Al–O stretch of O on two Al and Hf", "Al–O stretch of OH on two Al and Hf", "antisymmetric Hf–O stretch of OH on two Al and Hf"]}, "after_the_step": {"moving_atoms": "Al₄HfH₄O₅Cl₂", "modes_given": "14 of 48", "bands": [{"assignment": "O–H stretch of OH on Hf", "at": "O158", "modes": 1, "harmonic_per_cm": {"r²SCAN+rVV10": 3847, "rev-vdW-DF2": 3724, "PBEsol": 3753}, "with_anharmonicity_per_cm": 3661, "harmonic_with_D_per_cm": 2801, "bond_Å": {"r²SCAN+rVV10": 0.96, "rev-vdW-DF2": 0.97, "PBEsol": 0.969}, "force_constant_eV_per_Å2": 50.9}, {"assignment": "O–H stretch of hydrogen-bonded OH on two Al", "at": "O113", "modes": 1, "harmonic_per_cm": {"r²SCAN+rVV10": 3682, "rev-vdW-DF2": 3536, "PBEsol": 3461}, "with_anharmonicity_per_cm": 3475, "harmonic_with_D_per_cm": 2683, "bond_Å": {"r²SCAN+rVV10": 0.967, "rev-vdW-DF2": 0.979, "PBEsol": 0.984}, "force_constant_eV_per_Å2": 46.8, "hydrogen_bond": "1.99 Å from H to O"}, {"assignment": "O–H stretch of hydrogen-bonded OH on two Al and Hf", "at": "O114", "modes": 1, "harmonic_per_cm": {"r²SCAN+rVV10": 3430, "rev-vdW-DF2": 3263, "PBEsol": 3231}, "with_anharmonicity_per_cm": 3209, "harmonic_with_D_per_cm": 2497, "bond_Å": {"r²SCAN+rVV10": 0.983, "rev-vdW-DF2": 0.997, "PBEsol": 1.0}, "force_constant_eV_per_Å2": 40.0, "hydrogen_bond": "2.04 Å from H to O"}, {"assignment": "O–H stretch of hydrogen-bonded OH on two Al and Hf", "at": "O128", "modes": 1, "harmonic_per_cm": {"r²SCAN+rVV10": 3379, "rev-vdW-DF2": 3203, "PBEsol": 3164}, "with_anharmonicity_per_cm": 3151, "harmonic_with_D_per_cm": 2461, "bond_Å": {"r²SCAN+rVV10": 0.986, "rev-vdW-DF2": 1.0, "PBEsol": 1.004}, "force_constant_eV_per_Å2": 38.7, "hydrogen_bond": "2.03 Å from H to O"}, {"assignment": "bend of OH on two Al and Hf", "at": "O114 O128", "modes": 2, "harmonic_per_cm": {"r²SCAN+rVV10": 1086, "rev-vdW-DF2": 1079, "PBEsol": 1070}, "harmonic_with_D_per_cm": 810}, {"assignment": "bend of OH on two Al", "at": "O113", "modes": 1, "harmonic_per_cm": {"r²SCAN+rVV10": 973, "rev-vdW-DF2": 955, "PBEsol": 969}, "harmonic_with_D_per_cm": 733}, {"assignment": "bend of OH on two Al and Hf", "at": "O114 O128", "coupling_percent": 5, "modes": 2, "harmonic_per_cm": {"r²SCAN+rVV10": 861, "rev-vdW-DF2": 831, "PBEsol": 811}, "range_per_cm": [855, 864], "by_field_per_cm": {"normal": 855, "in_plane": 861}, "harmonic_with_D_per_cm": 677}, {"assignment": "Hf–O stretch of O on two Al and Hf", "at": "O121", "share_percent": 50, "mixed_with": "Al–O stretch of O on two Al and Hf (39%)", "modes": 1, "harmonic_per_cm": {"r²SCAN+rVV10": 772, "rev-vdW-DF2": 748, "PBEsol": 754}, "harmonic_with_D_per_cm": 767, "bond_Å": {"r²SCAN+rVV10": 1.979, "rev-vdW-DF2": 1.989, "PBEsol": 1.978}, "force_constant_eV_per_Å2": 15.0}, {"assignment": "Al–O stretch of OH on two Al", "at": "O113", "coupling_percent": 8, "modes": 1, "harmonic_per_cm": {"r²SCAN+rVV10": 703, "rev-vdW-DF2": 684, "PBEsol": 692}, "harmonic_with_D_per_cm": 677, "bond_Å": {"r²SCAN+rVV10": 1.799, "rev-vdW-DF2": 1.811, "PBEsol": 1.809}, "force_constant_eV_per_Å2": 11.9}, {"assignment": "Al–O stretch of OH on two Al and Hf", "at": "O114", "share_percent": 49, "mixed_with": "Hf–O stretch of OH on Hf (23%)", "coupling_percent": 5, "modes": 1, "harmonic_per_cm": {"r²SCAN+rVV10": 649, "rev-vdW-DF2": 636, "PBEsol": 625}, "normal_intensity_km_per_mol": {"r²SCAN+rVV10": 0.1, "rev-vdW-DF2": 4.1, "PBEsol": 5.2}, "bond_Å": {"r²SCAN+rVV10": 1.857, "rev-vdW-DF2": 1.866, "PBEsol": 1.864}, "force_constant_eV_per_Å2": 7.4}, {"assignment": "Hf–O stretch of OH on Hf", "at": "O158", "share_percent": 43, "mixed_with": "symmetric Al–O stretch of OH on two Al and Hf (21%)", "coupling_percent": 9, "modes": 1, "harmonic_per_cm": {"r²SCAN+rVV10": 596, "rev-vdW-DF2": 580, "PBEsol": 579}, "harmonic_with_D_per_cm": 586, "in_plane_intensity_km_per_mol": {"PBEsol": 2.0}, "bond_Å": {"r²SCAN+rVV10": 1.972, "rev-vdW-DF2": 1.984, "PBEsol": 1.978}, "force_constant_eV_per_Å2": 17.9}, {"assignment": "bend of OH on Hf", "at": "O158", "share_percent": 52, "mixed_with": "bend of OH on two Al (15%)", "coupling_percent": 16, "modes": 1, "harmonic_per_cm": {"r²SCAN+rVV10": 495, "rev-vdW-DF2": 487, "PBEsol": 486}, "normal_intensity_km_per_mol": {"r²SCAN+rVV10": 1.4, "rev-vdW-DF2": 0.5, "PBEsol": 0.2}}], "strongest_left_out_for_their_coupling": ["bend of OH on two Al", "skeletal bend at Al on six O", "symmetric Al–O stretch of O on two Al and Hf", "symmetric Al–O stretch of OH on two Al and Hf", "Al–O stretch of OH on two Al and Hf", "antisymmetric Hf–O stretch of OH on two Al and Hf"]}, "difference_spectrum": {"about": "r²SCAN+rVV10's harmonic spectrum of the moving groups alone, after the step less before, for a field along the normal, with Gaussian lines 20 cm⁻¹ wide at half height. These are its largest peaks above 1030 cm⁻¹ that come from the bands given, each as the km/mol of one line of the same height. A band that only shifts makes a loss beside a gain, though one of the two can be too low or too weak to be listed. Gases aren't included. Nor are any groups that were held, whose intensities can change by as much or more, as an adsorbate screens or turns them.", "peaks": [{"per_cm": 3847, "mostly": "O–H stretch of OH on Hf"}, {"per_cm": 3738, "mostly": "O–H stretch of weakly hydrogen-bonded OH on two Al"}, {"per_cm": 3682, "mostly": "O–H stretch of hydrogen-bonded OH on two Al"}, {"per_cm": 3431, "mostly": "O–H stretch of hydrogen-bonded OH on two Al and Hf"}, {"per_cm": 3402, "mostly": "O–H stretch of hydrogen-bonded OH on two Al and Hf"}, {"per_cm": 3383, "mostly": "O–H stretch of hydrogen-bonded OH on two Al and Hf"}, {"per_cm": 3368, "mostly": "O–H stretch of hydrogen-bonded OH on two Al and Hf"}, {"per_cm": 1104, "mostly": "bend of OH on two Al and Hf"}, {"per_cm": 1083, "mostly": "bend of OH on two Al and Hf"}], "held_groups": "By PBEsol's forces in fields of ±0.1 V/Å, and with each bond as a local mode, the held bonds' stretches' summed normal intensity goes from 323 to 289 km/mol for 17 O–H."}, "run_times": ["r²SCAN+rVV10 relaxation in VASP, after a rough warm-up in PBEsol, 2 runs (157 to 158 atoms): 1,300 to 4,842 s each on 32 vCPUs (AMD EPYC).", "r²SCAN+rVV10 force constants and dipole derivatives by finite differences in VASP, after a rough warm-up in PBEsol, 14 runs (157 to 158 atoms): 1,523 to 10,514 s each on 32 vCPUs (AMD EPYC, Intel Xeon).", "rev-vdW-DF2 relaxation in VASP, after a rough warm-up in PBEsol, 2 runs (157 to 158 atoms): 1,301 to 4,863 s each on 16 vCPUs (AMD EPYC).", "rev-vdW-DF2 force constants and dipole derivatives by finite differences in VASP, after a rough warm-up in PBEsol, 12 runs (157 to 158 atoms): 1,212 to 8,375 s each on 16 vCPUs (AMD EPYC).", "PBEsol relaxation in VASP, after a rough warm-up in PBEsol, 2 runs (157 to 158 atoms): 1,367 to 1,722 s each on 16 vCPUs (AMD EPYC, Intel Xeon).", "PBEsol force constants and dipole derivatives by finite differences in VASP, after a rough warm-up in PBEsol, 12 runs (157 to 158 atoms): 643 to 5,230 s each on 16 vCPUs (AMD EPYC, Intel Xeon).", "PBEsol Born charges by perturbation theory in VASP, after a rough warm-up in PBEsol, 2 runs (157 to 158 atoms): 21,705 to 23,065 s each on 16 vCPUs (AMD EPYC).", "PBEsol forces in two fields along the normal in VASP, after a rough warm-up in PBEsol, 2 runs (157 to 158 atoms): 360 to 427 s each on 16 vCPUs (AMD EPYC)."]}